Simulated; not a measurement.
{"title": "The resistivity that dilute V adds to Ir", "method": "Plane-wave PAW DFT in our DFT code, at 570 eV with a Fermi–Dirac smearing of 0.1 eV. In a small cell of 64 sites, r²SCAN relaxed each defect from one or more shaken starts with no symmetry, and the lowest end was searched for lower electronic and magnetic states in each functional but LAK, which is run without spin, and only where r²SCAN finds no moment. A moment that gains under 0.01 eV is dropped. That form, and up to two within 0.2 eV of it, were then relaxed with their symmetry held in a large cell of 216 sites at the crystal's own lattice, which chose between them. The resistivity is that of a lone defect in the infinite metal, to all orders in the large cell's self-consistent potential (on 4×4×4 k-points), and is averaged over its equivalent sites and orientations. One at.% is one defect for each 100 of the crystal's atoms. PBEsol, RPBE and LAK take the same structure, scaled to their own volume of the crystal. It's the cold, dilute limit, with no phonons, clusters or Kondo effect, and with no spin–orbit coupling unless that is named.", "our tests": "In our r²SCAN tests on about ten symmetric defects in six good metals, a denser mesh or a smearing of 0.04 eV changed the resistivity by at most 2%, and a cell of half the size by at most 4% (or 5% for one very weak scatterer). On 28 impurities' places, about twice as many fresh starts of the same kinds found nothing lower by more than about 0.01 eV, but other kinds of start often did. The functionals' spread is no bound on the error. Where H, B, C, N, O, F, P, S, Cl or Ar stands for a host atom, it was also searched from farther off that site. That found a lower form or pair at about one site in five, as their records say. Other guests had that search only in a few roomy hosts. About 600 of the searched sites also had a wider search in VASP, which led to a still lower form or pair at about 4% of them, so some of the rest probably have one too.", "lab check": "This method passed its lab check on elemental metals. The main method differed from the measured residual resistivities of 67 solutes and vacancies, in 12 elemental metals, by 30% on average, where our limit for passing is 35%. The 6 vacancies were off by a factor of 1.6 on average (5 too high), and the 12 solutes in cobalt by a factor of 1.6 on average (11 too low). The worst was a magnetic solute, too low by a factor of 4.9 in r²SCAN, but within a quarter in three other functionals. The main method differed from 6 less certain values, among them Ru's only two, by a factor of 2.3 on average. We found no measurement for Rh, Ir or a compound.", "host": {"formula": "Ir", "structure": "fcc", "space group": "Fm-3m (225)", "a, b and c in r²SCAN, Å": [3.846, 3.846, 3.846]}, "defects": [{"defect": "V on the Ir site", "the added resistivity in the dilute limit, in µΩ·cm per at.%, as a mean over directions": {"r²SCAN": 2.28, "PBEsol": 2.17, "RPBE": 2.24, "LAK": 2.44}, "the methods' range, as % of their mean": 12, "that resistivity from the small cell, in r²SCAN": {"relaxed": 2.2, "with the host's atoms left on their sites": 2.1, "relaxed, with spin–orbit coupling": 2.75}, "the relaxed defect, in r²SCAN": {"nearest atoms' distances from it, Å (and those of their sites in the perfect crystal)": ["12 Ir at 2.69 (2.72)"], "largest move of a host atom, Å": 0.03, "swelling of the crystal at a fixed number of sites, Å³, from the stress": -1.5, "Bader charge, e": 1.39}, "search": {"starts": 1}, "doubts": ["Some of these results are doubtful; see the notes after them."], "notes_on_the_results": {"doubts": ["Spin–orbit coupling, which these values lack, raises the small cell's by 25%."]}}], "series": ["The resistivity of V in place of an atom in conductors for wiring", "The resistivity of foreign atoms on the Ir site of Ir"], "structures, in r²SCAN": {"crystal": {"primitive vectors, Å": [[0.0, 1.9228, 1.9228], [1.9228, 0.0, 1.9228], [1.9228, 1.9228, 0.0]], "atoms, Å": ["Ir 0 0 0"], "supercell, in primitive vectors": [[6, 0, 0], [0, 6, 0], [0, 0, 6]]}, "V on the Ir site": {"place in the crystal, Å": [0.0, 0.0, 0.0], "nearest atoms, from there": ["V 0 0 0", "Ir 1.899 1.899 0", "Ir -1.899 -1.899 0", "Ir 1.899 0 1.899", "Ir 0 -1.899 1.899", "Ir -1.899 0 -1.899", "Ir 0 1.899 -1.899", "Ir 0 1.899 1.899", "Ir -1.899 0 1.899", "Ir -1.899 1.899 0", "Ir 0 -1.899 -1.899", "Ir 1.899 0 -1.899", "Ir 1.899 -1.899 0", "Ir 0 0 3.839", "Ir 0 3.839 0", "Ir -3.839 0 0", "Ir 3.839 0 0", "Ir 0 -3.839 0", "Ir 0 0 -3.839"]}}, "run_times": ["r²SCAN relaxation of the perfect crystal in our DFT code (1 atoms): 4 s on 8 vCPUs (AMD EPYC).", "r²SCAN relaxations from several starts, without symmetry, in our DFT code (64 atoms): 947 s on 16 vCPUs (AMD EPYC).", "r²SCAN search for lower electronic states in our DFT code (64 atoms): 509 s on 16 vCPUs (AMD EPYC).", "PBEsol stresses of the perfect crystal, for its volume, in our DFT code (1 atoms): 7 s on 8 vCPUs (AMD EPYC).", "PBEsol search for lower electronic states in our DFT code (64 atoms): 309 s on 16 vCPUs (AMD EPYC).", "RPBE stresses of the perfect crystal, for its volume, in our DFT code (1 atoms): 7 s on 8 vCPUs (AMD EPYC).", "RPBE search for lower electronic states in our DFT code (64 atoms): 113 s on 16 vCPUs (AMD EPYC).", "r²SCAN relaxation in our DFT code (216 atoms): 96 s on 16 vCPUs (AMD EPYC).", "r²SCAN residual resistivity in our DFT code, 3 runs (64 to 216 atoms): 39 to 365 s each on 16 vCPUs (AMD EPYC).", "PBEsol residual resistivity in our DFT code (216 atoms): 480 s on 16 vCPUs (AMD EPYC).", "RPBE residual resistivity in our DFT code (216 atoms): 305 s on 16 vCPUs (AMD EPYC).", "LAK stresses of the perfect crystal, for its volume, in our DFT code (1 atoms): 8 s on 8 vCPUs (AMD EPYC).", "LAK residual resistivity in our DFT code (216 atoms): 436 s on 16 vCPUs (AMD EPYC).", "r²SCAN+SOC residual resistivity in our DFT code (64 atoms): 257 s on 16 vCPUs (AMD EPYC).", "r²SCAN single point on the perfect supercell in our DFT code, 2 runs (64 to 216 atoms): 8 to 52 s each on 16 vCPUs (AMD EPYC).", "PBEsol single point on the perfect supercell in our DFT code (216 atoms): 41 s on 16 vCPUs (AMD EPYC).", "RPBE single point on the perfect supercell in our DFT code (216 atoms): 55 s on 16 vCPUs (AMD EPYC).", "r²SCAN stresses of the perfect crystal, for its volume, in our DFT code (1 atoms): 6 s on 8 vCPUs (AMD EPYC)."]}